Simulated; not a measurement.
{"formula": "Mg3H5F", "space_group": "P2/m", "property": "effective masses", "method": {"name": "r²SCAN without spin–orbit coupling or phonons, as the bare bands' conductivity masses, averaged over each edge's carriers at 300 K", "program": "The DFT code and BoltzTraP2 26.3.1", "known_error": "In our tests against HSE06 with spin–orbit coupling, r²SCAN's mean masses were 8% off for the electrons of 12 semiconductors and 13% off for the holes of nine, which were mostly too light."}, "notes": ["A carrier's mass is the harmonic mean over directions.", "The distance to the next band is the least at one k-point, among the states within 0.1 eV of the edge.", "Coordinates of k are in the reciprocal axes of the conventional cell.", "The remaining notes are on the crystal's structure and ground state.", "The gap in r²SCAN is typically 20 to 30% too narrow, by our tests."], "structure": {"cell": {"a": 4.519, "b": 3.006, "c": 13.54, "beta": 90.68}, "sites": [["Mg", "1a", 0, 0, 0], ["Mg", "1h", 0.5, 0.5, 0.5], ["Mg", "2m", 0.0069, 0, 0.6653], ["Mg", "2n", 0.494, 0.5, 0.8355], ["H", "2m", 0.2977, 0, 0.4371], ["H", "2m", 0.3024, 0, 0.7694], ["H", "2m", 0.3134, 0, 0.0982], ["H", "2n", 0.1879, 0.5, 0.9338], ["H", "2n", 0.2035, 0.5, 0.6018], ["F", "2n", 0.1983, 0.5, 0.2677]], "relaxed_in": "r²SCAN", "starting_structure": "a calculated one from the Alexandria database"}, "values": {"electron_mass_mₑ": 0.71, "electron_masses_by_direction_mₑ": {"along b": 0.49, "at 6° from [10−1]": 0.66, "at 25° from the normal to the bc plane": 1.5}, "electron_density_of_states_mass_mₑ": 0.81, "effective_density_of_conduction_states_at_300_K_per_cm3": 1.8e+19, "conduction_bottom_at": "zone-boundary point k = (0.5, 0.5, 0)", "distance_to_the_next_conduction_band_eV": 0.16, "hole_mass_mₑ": 2.2, "hole_masses_by_direction_mₑ": {"at 5° from [10−1]": 1.3, "at 23° from the normal to the bc plane": 2.3, "along b": 5.9}, "hole_density_of_states_mass_mₑ": 5.0, "effective_density_of_valence_states_at_300_K_per_cm3": 2.8e+20, "valence_top_at": "near k = (0, 0.1, 0.5)", "distance_to_the_next_valence_band_eV": 0.15}, "ground_state": {"method": "r²SCAN", "program": "dft", "energy_above_hull_meV_per_atom": 11, "magnetic_order": "none"}, "run_times": {"this_property": ["r²SCAN single point with band energies, 5 runs (18 atoms, 48 k-points): from 4 s (bands at 83 k-points) to 10 s (bands at 269 k-points) on 16 vCPUs, summing to 38 s.", "r²SCAN single point with band energies (18 atoms, 48 k-points, bands at 1 k-point): 8 s on 4 vCPUs (Intel Xeon).", "BoltzTraP2, band interpolation and Boltzmann transport (18 atoms, 8 bands, 603 irreducible k-points): 4 s on 4 vCPUs (AMD EPYC).", "Together these used 11 vCPU-minutes."]}}